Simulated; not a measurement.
{"formula": "MoSb2S", "space_group": "C2/m", "property": "electric field gradients and quadrupole couplings", "method": {"name": "r²SCAN", "program": "dft", "known_error": "In our tests on 74 crystals, 83 quadrupole couplings of various elements lay typically 10% from the measured ones, and within 25% four times in five, though small ones can be far off."}, "notes": ["The gradients are for atoms at rest. Vzz is the tensor's principal value of largest size. A coupling is the size of eQVzz/h, for the isotope's tabulated quadrupole moment Q (Stone, IAEA, INDC(NDS)-0833, 2021). A site's number counts its element's sites in the structure's order.", "Spin–orbit coupling is left out, which can move the gradients at and beside Sb. In our tests it moved some heavy elements' by next to nothing, and Bi's in Bi₂Se₃ by over half."], "caution": "Some of these results are doubtful; see the notes after them.", "structure": {"cell": {"a": 36.885, "b": 6.446, "c": 6.583, "beta": 94.29}, "sites": [["Mo", "4i", 0.122, 0, 0.3278], ["Mo", "4i", 0.3779, 0, 0.6715], ["Mo", "8j", 0.1279, 0.2505, 0.6671], ["Sb", "4i", 0.0109, 0, 0.7971], ["Sb", "4i", 0.0863, 0, 0.9222], ["Sb", "4i", 0.4137, 0, 0.078], ["Sb", "4i", 0.4893, 0, 0.2032], ["Sb", "8j", 0.1629, 0.2503, 0.0729], ["Sb", "8j", 0.2389, 0.2256, 0.203], ["S", "4i", 0.1714, 0, 0.5831], ["S", "4i", 0.3285, 0, 0.4174], ["S", "8j", 0.0784, 0.25, 0.4125]], "relaxed_in": "r²SCAN", "starting_structure": "a measured one from the Crystallography Open Database"}, "values": {"sites": {"Mo1": {"Vzz_1e21_V_per_m2": -4.32, "asymmetry": 0.91, "isotope": "95Mo", "quadrupole_coupling_size_MHz": 2.3, "highest_NQR_line_MHz": 0.617}, "Mo2": {"Vzz_1e21_V_per_m2": -4.42, "asymmetry": 0.74, "isotope": "95Mo", "quadrupole_coupling_size_MHz": 2.35, "highest_NQR_line_MHz": 0.649}, "Mo3": {"Vzz_1e21_V_per_m2": -3.85, "asymmetry": 0.89, "isotope": "95Mo", "quadrupole_coupling_size_MHz": 2.05, "highest_NQR_line_MHz": 0.551}, "Sb1": {"Vzz_1e21_V_per_m2": -10.2, "asymmetry": 0.83, "Vzz_axis": "along c", "isotope": "121Sb", "quadrupole_coupling_size_MHz": 134, "highest_NQR_line_MHz": 36.4}, "Sb2": {"Vzz_1e21_V_per_m2": -29.7, "asymmetry": 0.6, "Vzz_axis": "at 84° to its shortest bond (to Sb)", "isotope": "121Sb", "quadrupole_coupling_size_MHz": 390, "highest_NQR_line_MHz": 110}, "Sb3": {"Vzz_1e21_V_per_m2": -29.7, "asymmetry": 0.61, "Vzz_axis": "at 85° to its shortest bond (to Sb)", "isotope": "121Sb", "quadrupole_coupling_size_MHz": 390, "highest_NQR_line_MHz": 110}, "Sb4": {"Vzz_1e21_V_per_m2": -10.4, "asymmetry": 0.7, "Vzz_axis": "along c", "isotope": "121Sb", "quadrupole_coupling_size_MHz": 136, "highest_NQR_line_MHz": 37.9}, "Sb5": {"Vzz_1e21_V_per_m2": -31.5, "asymmetry": 0.47, "Vzz_axis": "at 45° to its shortest bond (to Mo)", "isotope": "121Sb", "quadrupole_coupling_size_MHz": 414, "highest_NQR_line_MHz": 119}, "Sb6": {"Vzz_1e21_V_per_m2": -12.9, "asymmetry": 0.56, "Vzz_axis": "at 43° to its shortest bond (to Sb)", "isotope": "121Sb", "quadrupole_coupling_size_MHz": 170, "highest_NQR_line_MHz": 48.3}, "S1": {"Vzz_1e21_V_per_m2": -4.1, "asymmetry": 0.02, "isotope": "33S", "quadrupole_coupling_size_MHz": 6.88, "highest_NQR_line_MHz": 3.44}, "S2": {"Vzz_1e21_V_per_m2": -3.95, "asymmetry": 0.05, "isotope": "33S", "quadrupole_coupling_size_MHz": 6.63, "highest_NQR_line_MHz": 3.31}, "S3": {"Vzz_1e21_V_per_m2": -4.11, "asymmetry": 0.06, "isotope": "33S", "quadrupole_coupling_size_MHz": 6.9, "highest_NQR_line_MHz": 3.45}}}, "ground_state": {"method": "r²SCAN", "program": "dft", "energy_above_hull_meV_per_atom": 0, "magnetic_order": "none"}, "notes_on_the_results": {"notes": ["At Sb1, a coarser mesh of k-points changes the gradient by 16%.", "At Sb4, a coarser mesh of k-points changes the gradient by 18%.", "By Löwdin's projections, Sb2's p orbital along the axis of Vzz holds 1.30 electrons, and the two across it 1.00 each on average; Sb3's p orbital along the axis of Vzz holds 1.30 electrons, and the two across it 1.00 each on average; Sb5's p orbital along the axis of Vzz holds 1.30 electrons, and the two across it 0.99 each on average. These counts move charge from anions to cations, so they compare only between sites with like neighbours, and to about 0.03 electron. In our tests such counts followed large changes of a gradient, but not always those of about 10%.", "At Mo1, Mo2, Mo3, S1, S2 and S3, a coarser mesh of k-points may change the gradient by up to a quarter, or by 0.04 × 10²¹ V/m² where it is small.", "Where the asymmetry is near 1, Vzz's sign and axis say little."]}, "run_times": {"this_property": ["r²SCAN single point with electric field gradients, 2 runs (32 atoms): 34 s (80 k-points) and 51 s (128 k-points) on 16 vCPUs (AMD EPYC).", "r²SCAN single point (32 atoms, 120 k-points): 96 s on 16 vCPUs (AMD EPYC).", "Together these used 48 vCPU-minutes."]}}